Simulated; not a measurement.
{"formula": "LaBiAl2O6", "space_group": "Imm2", "property": "surface energy and band edges", "of": {"face": "(1 3 0)", "termination": "half a plane of BiO, with O at 0.17 Å beneath it as cut"}, "method": {"name": "r²SCAN on a slab", "program": "dft"}, "notes": ["The cut leaves half of one plane on each side, and a face that ends in a whole plane can have very different values.", "The slab is bare and stoichiometric. A learned potential (PET-OMat) chose its cut and starting positions, from which r²SCAN relaxed it, with its middle held.", "The values leave out spin–orbit coupling.", "The remaining notes are on the crystal's structure and ground state.", "With spin–orbit coupling a gap in r²SCAN is usually too narrow, so it needn't be nearer the real one than the gap without."], "caution": "Some of these results are doubtful; see the notes after them.", "values": {"surface_energy_J_per_m2": null, "ionisation_energy_eV": null, "electron_affinity_eV": null}, "structure": {"cell": {"a": 5.377, "b": 7.542, "c": 5.423}, "sites": [["La", "2a", 0, 0, 0], ["Bi", "2b", 0, 0.5, 0.0525], ["Al", "4d", 0, 0.2464, 0.4907], ["O", "2a", 0, 0, 0.4446], ["O", "2b", 0, 0.5, 0.4931], ["O", "8e", 0.2455, 0.273, 0.2273]], "relaxed_in": "r²SCAN", "starting_structure": "a calculated one, made by putting other elements into a structure from the Materials Project or the Crystallography Open Database and relaxing it with the learned potential PET-OMat", "slab": {"atoms": 160, "thickness_A": 18.2, "surface_cell": {"a": 5.42, "b": 17.81, "gamma": 90.0}}}, "ground_state": {"method": "r²SCAN", "program": "dft", "energy_above_hull_meV_per_atom": 34, "magnetic_order": "none"}, "notes_on_the_results": {"notes": ["Those differ slightly, which adds to the error of any difference between the runs, and can by itself fail a check.", "More than 3.5 Å below the face, neighbouring atoms move 0.7 Å against each other as the slab relaxes, so it may no longer be a piece of this crystal. So its figures are unreliable, and none is given as a value.", "The cut breaks 14.5 La–O (2.64 to 2.74 Å), 10.4 Al–O (1.88 to 1.91 Å) and 4.1 Bi–O (2.36 Å) bonds per nm², besides 10.4 Bi–O (2.75 to 3.04 Å) contacts, for the two new faces together.", "The remaining notes are on the crystal's structure and ground state.", "The crystal's relaxation began in space group Cm with 10 atoms in the primitive cell, and ended within 0.03 Å of the higher symmetry of space group Imm2.", "Without spin–orbit coupling, a wide gap in r²SCAN of an oxide of Bi is typically within about 10% of the measured edge of absorption."], "on_the_method": {"known_error": "None applies, since it gives no value."}}, "run_times": {"this_property": ["The learned potential PET-OMat, first guess at the structure, which DFT may not use (10 atoms): 8 s on 4 vCPUs (Intel Xeon).", "The learned potential PET-OMat, screening and relaxations of candidate slabs, 5 runs (at most 128 atoms): from 1.7 min (1 face) to 8.6 min (12 faces) on 16 vCPUs, summing to 18 min.", "r²SCAN single point, 2 runs (50 atoms, cell with vacuum): 37 s (16 k-points) and 2.6 min (121 k-points) on 16 vCPUs (AMD EPYC).", "r²SCAN single point, 5 runs: from 8 s to 19 s (both of those: 10 atoms, 132 k-points) on 4 vCPUs, summing to 67 s.", "r²SCAN single point, 19 runs: from 11 s (20 atoms, 88 k-points) to 3.9 min (80 atoms, 60 k-points, cell with vacuum) on 16 vCPUs, summing to 22 min.", "r²SCAN relaxation in a fixed cell, 6 runs (cell with vacuum): from 31 s (60 atoms, 6 k-points, 9 steps) to 2.3 min (160 atoms, 3 k-points, 10 steps) on 16 vCPUs, summing to 8.4 min.", "r²SCAN single point with band energies, 3 runs (bands at 22 k-points, cell with vacuum): from 2.0 min (100 atoms, 12 k-points) to 5.6 min (160 atoms, 8 k-points) on 16 vCPUs (AMD EPYC), summing to 13 min.", "r²SCAN single point with band energies, 2 runs (10 atoms, bands at 1 k-point): 6 s (48 k-points) and 6 s (4×4×4 k-mesh) on 4 vCPUs (AMD EPYC).", "HSE06 single point with band energies (10 atoms, 48 k-points, bands at 5 k-points): 9 s on 16 vCPUs (AMD EPYC).", "HSE06 single point, 2 runs (cell with vacuum): 1.7 min (60 atoms, 6 k-points) and 2.7 min (100 atoms, 3 k-points) on 16 vCPUs.", "Together these used 18 vCPU-hours.", "These runs were for 7 cuts of its faces together."]}}